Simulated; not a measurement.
{"film": "amorphous La₂O₃", "guest": "V", "charge": "+4", "method": "Plane-wave PAW DFT in our DFT code, at Γ, in fixed periodic cells with one added atom of the guest. Many starts were proposed by a learned potential, and r²SCAN found every structure here, with a cutoff of 330 eV, coarse grids and a held total spin. Energies are single points at those structures, with a free spin and the program's search for lower electronic states, in r²SCAN, r²SCAN+rVV10 and PBEsol at 570 eV, and in HSE06 and DD-PBE0 at 510 eV. (The cutoffs are smooth, and the program's warnings quote their upper ends, 10% higher.) Another method may prefer another site, spin or path than r²SCAN's. DD-PBE0 is PBE0 with 1/ε∞ of exact exchange, here 0.24. A full shell with a wide gap was tested for a magnetic state only in r²SCAN. There is no spin–orbit coupling, and no thermal or zero-point term. A cell's highest filled and lowest empty Kohn–Sham levels are given where they lie at the guest, shifted for its images, which can put them outside the gap.", "cells": "The film is modelled by 6 periodic cells, with no surface, which were chosen from 9 for a low energy and a wide gap. First the learned potential PET-MAD-S 1.6 quenched them from the melt at a median rate of about 400 K/ps, with springs to keep hot anions from pairing. r²SCAN, in an earlier build of our DFT code, then aged each by keeping whichever of over 100 local disturbances lowered it, and r²SCAN+rVV10 relaxed it to zero stress. This record uses 1 of them. Cell 2 is left out, as its film partly crystallised during the searches. Cell 3 is left out, as its film partly crystallised during the searches.", "check_against_measurements": "This film and charge haven't been checked. In the method's main check, which it missed, singly charged ions' barriers in SiO₂ and As₂Se₃ were about a quarter too low. Six looser comparisons were from 56% too low to 31% too high, and four disputed or doubtful measurements were missed by factors of 2 to 9.", "known_errors": "Cells' barriers scatter by a median 21% of their mean. A missed chain leaves a barrier too high, and a missed site too low. Searched twice as hard from another seed, 11 barriers under 2.8 eV moved by a mean of 7% (37% at worst). Higher ones are usually too high: 11 moved by a mean of 12% (39% at worst), mostly downwards. The RPA, at r²SCAN's structures, differed from 113 full shells' barriers by a mean of 4%, and VASP's r²SCAN from 14 barriers by 1%. In cells four times as large, 9 barriers at charge +1 moved by a mean of 1.4%, and 3 other saddles weren't found again. Real films have rarer and deeper traps, and other defects, than a few small cells do.", "film_alone": {"atoms_in_a_cell": {"La": 42, "O": 63}, "density_g_per_cm3": 6.28, "r²SCAN_permittivity_at_Γ_as_a_median_of_three_cells": {"static": 26.45, "optical": 4.24}, "gap_at_Γ_eV": {"r²SCAN": 3.87, "r²SCAN+rVV10": 3.78, "PBEsol": 3.37, "HSE06": 4.91, "DD-PBE0": 5.56}}, "definitions": "A cell's barrier is the highest top on the lowest chain of hops found that takes the guest from its lowest site to a site at least 10 Å away, and counts from the lowest site. The search, in r²SCAN, pulled the guest from the low sites in many directions, ran elastic bands between some of them, converged the saddles that mattered, and relaxed to both sides of each. The other methods were run only at the first site and r²SCAN's one or two highest tops, so they can miss their own highest. It's that atom's own barrier, with no field and no other defect. The charge is the whole cell's, and the barrier has no correction for its images. The film's strain energy is that of its atoms as they stand, with the guest taken away, over the untouched film. Its lasting change compares the last site with the first, each emptied and relaxed. Two of the film's atoms count as bonded up to 0.33 Å over their covalent radii's sum, unless both are Si, Ge, B or P and they share two or more N, O or C neighbours. A bond is listed as broken or made only if their distance also changes by over 0.5 Å, and a metal's contacts with metals, Si or Ge aren't listed.", "this_charge's_mean_energy_over_the_stablest_at_mid-gap_eV": {"r²SCAN": 0.0, "HSE06": 0.0}, "mean_barrier_eV": {"r²SCAN": 5.32, "r²SCAN+rVV10": 5.27, "PBEsol": 5.14, "HSE06": 5.75, "DD-PBE0": 5.72}, "methods_spread_percent_of_r²SCAN's": 11, "rates": {"about": "log₁₀ of the rate a second of such a move, from each method's mean barrier, with an assumed prefactor of 10¹³ a second, no field, and the film and the charge unchanged. An error of 0.2 eV is 1.5 powers of ten at 400 °C.", "100 °C": {"r²SCAN": -58.9, "r²SCAN+rVV10": -58.2, "PBEsol": -56.4, "HSE06": -64.7, "DD-PBE0": -64.3, "r²SCAN's_slowest_and_fastest_cells": [-58.9, -58.9]}, "400 °C": {"r²SCAN": -26.8, "r²SCAN+rVV10": -26.5, "PBEsol": -25.5, "HSE06": -30.0, "DD-PBE0": -29.8, "r²SCAN's_slowest_and_fastest_cells": [-26.9, -26.9]}}, "by_cell": {"cell 1": {"search": "4 paths that a learned potential proposed, 190 pulls and 7 bands met 221 sites and 23 converged saddles, in 19,004 force calls, of which the last 4,143 gained little or nothing.", "barrier_eV": {"r²SCAN": 5.32, "r²SCAN+rVV10": 5.27, "PBEsol": 5.14, "HSE06": 5.75, "DD-PBE0": 5.72}, "r²SCAN": {"lowest_site": {"film's_bonds_changed": {"broken": {"La–O": 26}, "made": {"La–O": 23}}, "neighbours_Å": "O 1.78, O 1.78, O 1.81, O 1.82", "guest's_Bader_charge_e": 2.03, "cell's_moment_μB": 1.0, "guest's_Hirshfeld_moment_μB": 0.86, "highest_filled_level": {"over_the_film's_valence_edge_eV": 1.54, "share_on_the_guest": 0.67}, "lowest_empty_level": {"over_the_film's_valence_edge_eV": 2.47, "share_on_the_guest": 0.66}, "film's_strain_energy_eV": 9.86, "atoms_within_3.6_Å_of_the_guest_xyz": "O -1.69 0.44 0.33; O 1.13 -0.66 1.21; O 1.09 1.15 -0.89; O -0.18 -1.24 -1.32; La 3.15 0.93 0.47; O -0.26 2.60 2.08; La 1.36 -3.11 0.08; La 1.80 -0.61 -2.82; O -1.00 -3.16 0.78; La -2.96 -1.83 -0.02"}, "highest_top": {"distance_from_the_lowest_site_Å": 8.4, "film's_bonds_changed_since_then": {"broken": {"La–O": 45}, "made": {"La–O": 47}}, "neighbours_Å": "O 1.70, O 1.75, O 1.94, O 2.05, O 2.40", "guest's_Bader_charge_e": 2.02, "cell's_moment_μB": 1.0, "guest's_Hirshfeld_moment_μB": 0.85, "highest_filled_level": {"over_the_film's_valence_edge_eV": 1.35, "share_on_the_guest": 0.63}, "lowest_empty_level": {"over_the_film's_valence_edge_eV": 2.65, "share_on_the_guest": 0.67}, "film's_strain_energy_eV": 15.64, "atoms_within_3.6_Å_of_the_guest_xyz": "O 0.38 -0.81 -1.45; O -0.90 -1.16 0.94; O -1.02 1.43 -0.82; O 0.23 1.35 1.53; O 2.34 0.57 -0.01; La 1.11 2.85 -0.28; La -0.74 0.77 -3.06; La 0.99 -0.02 3.22; La -1.89 -2.91 -0.63"}, "hops": [{"top_eV": 4.97, "top_is": "the highest point of a pull or a band, as no saddle converged", "neighbours_at_the_top_Å": "O 1.69, O 1.80, O 1.81, O 1.84", "next_site_eV": 0.52, "neighbours_there_Å": "O 1.80, O 1.81, O 1.82, O 1.82", "guest_moves_Å": 0.8, "film's_largest_move_Å": 1.4}, {"top_eV": 4.25, "top_is": "the highest point of a pull or a band, as no saddle converged", "neighbours_at_the_top_Å": "O 1.75, O 1.78, O 1.78, O 1.81, La 2.87", "next_site_eV": 1.93, "neighbours_there_Å": "O 1.75, O 1.81, O 1.83, O 1.85", "guest_moves_Å": 0.4, "film's_largest_move_Å": 2.5}, {"top_eV": 3.16, "top_is": "the highest point of a pull or a band, as no saddle converged", "neighbours_at_the_top_Å": "O 1.72, O 1.80, O 1.83, O 1.87", "next_site_eV": 1.91, "neighbours_there_Å": "O 1.78, O 1.79, O 1.84, O 1.84", "guest_moves_Å": 2.0, "film's_largest_move_Å": 2.4}, {"top_eV": 4.34, "neighbours_at_the_top_Å": "O 1.74, O 1.80, O 1.90, O 1.96, O 2.62", "next_site_eV": 2.85, "neighbours_there_Å": "O 1.74, O 1.81, O 1.84, O 1.87, O 2.50", "guest_moves_Å": 2.0, "film's_largest_move_Å": 1.8, "lesser_sites_passed": 3}, {"top_eV": 5.11, "top_is": "the highest point of a pull or a band, as no saddle converged", "neighbours_at_the_top_Å": "O 1.75, O 1.77, O 1.82, O 1.92, O 2.46", "next_site_eV": 2.44, "neighbours_there_Å": "O 1.80, O 1.81, O 1.87, O 1.90, O 2.11", "guest_moves_Å": 2.1, "film's_largest_move_Å": 2.1}, {"top_eV": 5.32, "neighbours_at_the_top_Å": "O 1.70, O 1.75, O 1.94, O 2.05, O 2.40", "next_site_eV": 3.98, "neighbours_there_Å": "O 1.72, O 1.87, O 1.92, O 1.96, O 1.97", "guest_moves_Å": 6.5, "film's_largest_move_Å": 4.6, "lesser_sites_passed": 11}], "film's_bonds_changed_at_the_end": {"broken": {"La–O": 55}, "made": {"La–O": 56}}, "lasting_change_in_the_film_eV": 3.57}}}, "doubts": ["Some of these results are doubtful; see the notes after them."], "notes_on_the_results": {"doubts": ["In cell 1 the guest leaves the film damaged, so a lower way probably exists, which may be a collective one."]}, "run_times": ["further relaxations at one charge, in r²SCAN at the searches' cutoff, in our DFT code (106 atoms): 307 s on one H100.", "a stretch of the search for hops, in r²SCAN at the searches' cutoff, in our DFT code, 2 runs (106 atoms): 990 to 3,559 s each on one H100.", "searches for saddles and their ends with a learned potential, and not DFT, 2 runs (106 atoms): 660 to 953 s each on one shared H100.", "saddles from proposed paths, in r²SCAN at the searches' cutoff, in our DFT code (106 atoms): 459 s on one H100.", "single points in r²SCAN, with the search for lower states, in our DFT code, 4 runs (105 to 106 atoms): 339 to 1,633 s each on 8 vCPUs (AMD EPYC 9755).", "single points in r²SCAN, then r²SCAN+rVV10, then PBEsol, with the search for lower states, in our DFT code, 2 runs (106 atoms): 460 to 570 s each on 8 vCPUs (AMD EPYC 9755).", "single points in HSE06, then DD-PBE0, with the search for lower states, in our DFT code, 2 runs (106 atoms): 41 to 44 s each on one H100.", "relaxations of the film with the guest taken out, in r²SCAN at the searches' cutoff, in our DFT code (105 atoms): 1,960 s on 4 vCPUs (AMD EPYC 9755)."]}